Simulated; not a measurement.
{"formula": "PdPaBr6", "space_group": "C2/m", "property": "band gap", "method": {"name": "HSE06, without phonons or spin–orbit coupling", "program": "dft", "known_error": "In our one test on a magnet of a 4d or 5d metal HSE06's gap was about 2 eV wider than the measured one, and in 44 magnetic insulators of 3d metals it missed by 0.7 eV on average."}, "notes": ["Whether the gap is direct is judged in the zone of the magnetic cell, which is twice as large as the crystal's primitive cell and folds its bands.", "Spin–orbit coupling, which is left out, splits the 5f bands of protactinium, and may change this gap markedly.", "The remaining notes are on the crystal's structure and ground state.", "Few compounds of Pa have been made, so a missing competing phase is likelier than usual.", "r²SCAN+rVV10 can choose the wrong magnetic order, or give one to a crystal that really has none."], "caution": "The crystal's structure or ground state is in some doubt; see the notes after the results.", "values": {"band_gap_eV": 1.92, "gap_type": "indirect, but nearly direct", "least_direct_gap_eV": 1.94, "band_gap_with_spin_orbit_eV": null, "sizes_of_the_largest_moments_within_atomic_spheres_μB": {"Pd": 0.66}}, "structure": {"cell": {"a": 6.894, "b": 11.561, "c": 7.329, "beta": 121.89}, "sites": [["Pd", "2a", 0, 0, 0], ["Pa", "2c", 0, 0, 0.5], ["Br", "4i", 0.4566, 0, 0.7287], ["Br", "8j", -0.0019, 0.1684, 0.7621]], "relaxed_in": "r²SCAN+rVV10", "starting_structure": "a calculated one from the Alexandria database"}, "ground_state": {"method": "r²SCAN+rVV10", "program": "dft", "energy_above_hull_meV_per_atom": 27, "band_gap_eV": 0.84, "band_gap_with_spin_orbit_eV": 0.8, "magnetic_order": "antiferromagnetic"}, "notes_on_the_results": {"notes": ["HSE06 with spin–orbit coupling isn't set up here for magnets. The change that the coupling makes in r²SCAN+rVV10 would leave a gap of 1.88 eV, but what it does to this partly filled shell there needn't hold in HSE06.", "The remaining notes are on the crystal's structure and ground state.", "The crystal's relaxation moved far from the starting structure."]}, "run_times": {"this_property": ["HSE06 single point with band energies (16 atoms, 18 k-points, bands at 5 k-points, spin-polarised): 7.3 min on 16 vCPUs (Intel Xeon)."]}}